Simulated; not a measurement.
{"formula": "OsOBrCl", "space_group": "Imm2", "property": "relaxed structure and formation energy", "method": {"name": "r²SCAN+rVV10", "program": "dft", "known_error": "On layered crystals in our tests, it missed measured formation enthalpies by 0.08 eV per atom and volumes by 1.9% on average. Its competing phases and elements may have used any of our builds. Put on one zero, their energies agreed within 0.13 meV per atom in nine of ten, but about one magnetic run in fifty ended in another state."}, "notes": ["A learned potential took the relaxation's first steps, and DFT finished it. No distortion of lower symmetry was looked for, except any that an order of spins or orbitals brings, so the crystal may be unstable against one.", "The values with spin–orbit coupling rest on a further run, with no atom moved and the spins started along c. All the others leave it out.", "The hull is built from a list of measured and predicted phases of these elements, in the same method. Most of those were relaxed by a learned potential and then loosely by DFT, which in a few left the potential's cell as it was.", "In our tests the cohesive energies of 22 transition metals missed by 0.4 eV per atom on average, and a compound carries its elements' errors in proportion.", "Our list of phases has no other structure of this formula, so none was compared.", "Its gap is called direct or indirect in the zone of the magnetic cell, which is twice as large as the crystal's primitive cell and folds its bands.", "Without a U, the gap in r²SCAN+rVV10 of a compound with moments on an open d shell can be several times too narrow.", "The magnetic orders were compared without spin–orbit coupling, which is strong on Os, and can change which is lowest.", "r²SCAN+rVV10 can choose the wrong magnetic order, or give one to a crystal that really has none."], "caution": "Some of these results are doubtful; see the notes after them.", "structure": {"cell": {"a": 3.679, "b": 3.699, "c": 11.446}, "sites": [["Os", "2a", 0, 0, 0], ["O", "2b", 0, 0.5, 0.0011], ["Br", "2b", 0, 0.5, 0.3513], ["Cl", "2b", 0, 0.5, 0.6374]], "relaxed_in": "r²SCAN+rVV10", "before_relaxation": {"source": "a calculated one from the Open Quantum Materials Database", "space_group": "Imm2", "cell": {"a": 3.719, "b": 3.728, "c": 11.425}, "sites": [["Os", "2a", 0, 0, 0], ["O", "2b", 0, 0.5, 0.0012], ["Br", "2b", 0, 0.5, 0.3508], ["Cl", "2b", 0, 0.5, 0.6379]]}}, "values": {"formation_energy_eV_per_atom": -0.735, "energy_above_hull_meV_per_atom": 2, "cohesive_energy_eV_per_atom": 4.29, "band_gap_eV": 0.63, "gap_is_direct": false, "least_direct_gap_eV": 0.66, "density_g_per_cm3": 6.86, "volume_Å3_per_atom": 19.47, "magnetic_order": "antiferromagnetic", "kind_of_order_is_decided_in_this_method": true, "net_moment_μB_per_formula_unit": 0.0, "formation_energy_with_spin_orbit_eV_per_atom": -0.739, "band_gap_with_spin_orbit_eV": 0.65, "dimensions_of_bonding": 2, "is_polar": true, "nearest_neighbours_Å": {"Os–O": 1.85, "Os–Cl": 2.42, "Os–Br": 2.51}, "neighbours": {"Os": "2 O at 1.85 Å (179° apart), 2 Cl at 2.42 Å and 2 Br at 2.51 Å [OsO₂Cl₂Br₂ octahedron, angles 83 to 99°]", "O": "2 Os at 1.85 Å (179° apart)", "Br": "2 Os at 2.51 Å (94° apart)", "Cl": "2 Os at 2.42 Å (99° apart)"}, "shortest_distances_of_other_pairs_Å": {"Os–Os": 3.68}, "lowest_mixture_of_other_formulas": [{"formula": "OsOBr2", "space_group": "Immm", "share_of_atoms": 0.5, "formation_energy_eV_per_atom": -0.595, "structure_is_by_analogy": true}, {"formula": "OsOCl2", "space_group": "Immm", "share_of_atoms": 0.5, "formation_energy_eV_per_atom": -0.879, "structure_is_from": "the Materials Project"}], "energy_above_that_mixture_meV_per_atom": 2}, "notes_on_the_results": {"notes": ["Through its 2 O, 2 Br and 2 Cl, Os shares edges with 2 Os, and corners with 2 Os (Os–O–Os 179°).", "The strongest bonds, judged by their lengths, form layers, and the shortest contact between those is Br–Cl at 3.58 Å.", "The formation energy is relative to hcp Os, O₂ molecules, solid Br₂ and Cl₂ molecules.", "By the formula's charges, its Os has four 5d electrons, and in an octahedron spin–orbit coupling usually leaves such an ion with no moment (J = 0). So the real crystal may well have no moments on Os, and no order of them. In our tests K₂OsBr₆ and Ba₂YIrO₆ kept their moments even with the coupling, though both are really non-magnetic (Warzanowski et al., doi:10.1103/PhysRevB.108.125120, 2023; and Hammerath et al., arXiv:1707.06027, 2017)."]}, "run_times": {"relaxation_and_ground_state": ["The learned potential PET-MAD, first guess at the structure, which DFT may not use (4 atoms): 11 s on 4 vCPUs (Intel Xeon).", "r²SCAN+rVV10 single point, 11 runs: from 4 s (4 atoms, 240 k-points, light settings) to 14 s (8 atoms, 120 k-points, spin-polarised, light settings) on 4 vCPUs, summing to 87 s.", "r²SCAN+rVV10 relaxation, 2 runs (4 atoms, 480 k-points, 7 steps): 23 s each on 4 vCPUs (Intel Xeon).", "r²SCAN+rVV10 relaxation, 7 runs: from 13 s (4 atoms, 480 k-points, spin-polarised, 8 steps) to 50 s (8 atoms, 1,600 k-points, spin-polarised, 5 steps) on 16 vCPUs, summing to 2.9 min.", "r²SCAN+rVV10 single point with band energies, 4 runs (8 atoms, 1,600 k-points, spin-polarised): from 42 s (bands at 84 k-points) to 1.8 min (bands at 235 k-points) on 16 vCPUs (Intel Xeon), summing to 4.0 min.", "r²SCAN+rVV10 single point with band energies (8 atoms, 90 k-points, bands at 11 k-points, spin-polarised): 20 s on 4 vCPUs (Intel Xeon).", "r²SCAN+rVV10+SOC single point with band energies (8 atoms, 90 k-points, bands at 11 k-points): 14 s on 16 vCPUs (Intel Xeon).", "Together these used 2.1 vCPU-hours."]}}